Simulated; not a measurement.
{"formula": "ScPd5Au2", "space_group": "Pbam", "property": "orbital make-up of the electronic states", "method": {"name": "r²SCAN, with Löwdin's projections of the states", "program": "our DFT code", "known_error": "In our tests on 61 crystals, our DFT code and VASP agreed within 0.05 eV on a centre and 1 point on a share nine times in ten, but another choice of orbitals often changes a share by 10 to 60% of itself, and typically moves a centre by 0.1 eV, or by 0.3 for an early metal's d and 0.7 for a metal's p."}, "notes": ["Our DFT code projects the states on free atoms' orbitals, made orthogonal by Löwdin's method, and our own script averages over energy, so counts and shares are approximate.", "A shell's centre is the mean energy of the middle 80% of its filled states, over all its element's atoms, and its marks are the means around their 10% and 90% points. Its count includes its share of the bonds, so a formally empty shell has one too.", "Energies are from the Fermi level, and states are counted down to −12 eV, or −17 for Sc 3d. A shell may have gaps between its marks, so its centre is a mean and needn't be a level. Weight in a distant band can pull a mark far out, and the centre too.", "Densities of states are of both spins, and are converged to about 5%, except beside narrow peaks and in dips. Those at the Fermi level are averaged over about 0.1 eV, so beside a steep edge they take in its tail.", "The rest of the states lies in shells that aren't named, such as most elements' outer s, or in no orbital, as between the atoms. Most metals' empty p shells aren't projected on, so their neighbours' counts and shares take in part of that weight.", "The d shell of Sc is wide enough to take in part of the neighbours' states, so its weight in the filled states and at the Fermi level can be too high.", "These states are calculated without spin–orbit coupling, which would split Au 5d."], "structure": {"cell": {"a": 5.603, "b": 11.21, "c": 4.056}, "sites": [["Sc", "2a", 0, 0, 0], ["Pd", "2c", 0, 0.5, 0], ["Pd", "4g", 0.0169, 0.2461, 0], ["Pd", "4h", 0.2352, 0.8786, 0.5], ["Au", "4h", 0.233, 0.6278, 0.5]], "relaxed_in": "r²SCAN", "starting_structure": "a calculated one from the Open Quantum Materials Database"}, "values": {"filled_shells": {"Sc 3d": {"electrons_per_atom": 1.7, "centre_eV": -2.97, "lower_mark_eV": -5.4, "upper_mark_eV": -0.8}, "Pd 4d": {"electrons_per_atom": 9.4, "centre_eV": -2.47, "lower_mark_eV": -4.8, "upper_mark_eV": -0.8}, "Au 5d": {"electrons_per_atom": 9.7, "centre_eV": -4.48, "lower_mark_eV": -5.6, "upper_mark_eV": -1.8}}, "states_at_the_fermi_level_per_eV_per_atom": 0.27, "mean_states_per_eV_per_atom_in_ranges_from_the_fermi_level": {"−1.5 to 0 eV": 1.25, "−0.3 to 0 eV": 0.39, "0 to 0.3 eV": 0.29, "0 to 1.5 eV": 0.35}, "shares_at_the_fermi_level_percent": {"Pd 4d": 52, "Sc 3d": 9, "Au 5d": 6, "the rest": 34}, "states_at_the_fermi_level_per_eV_per_atom_of_its_element": {"Sc 3d": 0.19, "Pd 4d": 0.22, "Au 5d": 0.063}}, "ground_state": {"method": "r²SCAN", "program": "our DFT code", "energy_above_hull_meV_per_atom": 3, "magnetic_order": "none"}, "notes_on_the_results": {"notes": ["Within 1.5 eV of the Fermi level the density of states, per eV and atom and averaged over about 0.1 eV, is highest (1.89) at −0.75 eV. Within 1.5 eV of the Fermi level it is lowest (0.27) at +0.05 eV."]}, "run_times": {"this_property": ["Our DFT code, r²SCAN single point with density of states (16 atoms, 252 k-points, 1,152-point k-mesh for the density of states): 67 s on 16 vCPUs (Intel Xeon)."]}}